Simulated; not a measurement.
{"formula": "Cs2ZnGe3Se8", "space_group": "P2_12_12_1", "property": "relaxed structure and ground state", "method": {"name": "RPBE", "program": "dft", "in_general": "The crystal is relaxed with density functional theory in a plane-wave PAW code, using RPBE, a GGA functional, with spin. DFT starts from a learned potential's guess (PET-MAD or PET-OMat) where that lies near the starting structure, and from the starting structure too where the guess goes far. A few collinear magnetic orders are tried wherever a moment survives, and the relaxation keeps the starting symmetry unless such an order lowers it. All this is at 0 K, for perfectly ordered crystals, without zero-point energy, spin–orbit coupling, a Hubbard U or long-range dispersion forces."}, "structure": {"cell": {"a": 7.889, "b": 14.972, "c": 18.385}, "sites": [["Cs", "4a", 0.2329, 0.2221, 0.3433], ["Cs", "4a", 0.2486, 0.1265, 0.9391], ["Zn", "4a", 0.0083, 0.9879, 0.6446], ["Ge", "4a", 0.016, 0.5293, 0.3519], ["Ge", "4a", 0.2276, 0.5379, 0.6854], ["Ge", "4a", 0.2401, 0.5426, 0.0223], ["Se", "4a", -0.0041, 0.9237, 0.0449], ["Se", "4a", -0.0044, 0.9319, 0.2561], ["Se", "4a", 0.0103, 0.092, 0.7529], ["Se", "4a", 0.0145, 0.0869, 0.5321], ["Se", "4a", 0.2191, 0.3847, 0.6396], ["Se", "4a", 0.2352, 0.117, 0.1464], ["Se", "4a", 0.2382, 0.3802, 0.8531], ["Se", "4a", 0.2457, 0.3887, 0.0671]], "relaxed_in": "RPBE", "starting_structure": "a measured one from the Crystallography Open Database", "before_relaxation": {"space_group": "P2_12_12_1", "cell": {"a": 7.576, "b": 12.619, "c": 17.654}, "sites": [["Cs", "4a", 0.2452, 0.1851, 0.3484], ["Cs", "4a", 0.2486, 0.1255, 0.9464], ["Zn", "4a", 0.0125, 0.9973, 0.6516], ["Ge", "4a", 0.0114, 0.5195, 0.3476], ["Ge", "4a", 0.2362, 0.549, 0.679], ["Ge", "4a", 0.2377, 0.5607, 0.0168], ["Se", "4a", 0.003, 0.8973, 0.0482], ["Se", "4a", 0.0045, 0.9037, 0.2612], ["Se", "4a", 0.0162, 0.1115, 0.7648], ["Se", "4a", 0.0212, 0.1159, 0.5392], ["Se", "4a", 0.2362, 0.367, 0.6411], ["Se", "4a", 0.2372, 0.1281, 0.1502], ["Se", "4a", 0.2383, 0.3751, 0.8447], ["Se", "4a", 0.241, 0.379, 0.0536]]}}, "values": {"volume_Å3_per_atom": 38.78, "density_g_per_cm3": 3.61, "formation_energy_eV_per_atom": -0.65, "band_gap_eV": 1.51, "least_direct_gap_eV": 1.51, "magnetic_order": "none"}, "measured": ["The calculation began from the structure of COD 4001807 (Morris et al., Chemistry of Materials, 2013, doi:10.1021/cm401817r)."], "notes_on_the_results": {"notes": ["Relaxed Cs₂ZnGe₃Se₈: space group P2_12_12_1, 56 atoms in the primitive cell, 38.78 Å³ per atom, 3.61 g/cm³", "Neighbours: Cs1 has 8 Se at 3.95 to 4.37 Å [1 more Se at 4.80 Å]. Cs2 has 9 Se at 3.81 to 4.58 Å, 1 Zn at 4.57 Å and 4 Ge at 4.60 to 4.80 Å [2 more Se at 5.37 to 5.43 Å]. Zn has 4 Se (2 at 2.53, 1 at 2.55 and 1 at 2.56 Å) [ZnSe₄ tetrahedron, angles 102 to 114°]. Ge1, Ge2 and Ge3 have 4 Se at 2.34 to 2.47 Å [GeSe₄ tetrahedron, angles 97 to 118°]. Se1, Se2 and Se5 have 2 Ge at 2.41 to 2.47 Å (83 to 103° apart) and 2 Cs at 4.02 to 4.37 Å. Se3 and Se6 have 1 Ge at 2.34 to 2.38 Å, 1 Zn at 2.53 to 2.56 Å (Ge–Se–Zn 99 to 109°) and 2 Cs at 3.81 to 3.96 Å. Se4 has 1 Ge at 2.34 Å, 1 Zn at 2.55 Å (Ge–Se–Zn 100°) and 3 Cs (1 at 4.08, 1 at 4.28 and 1 at 4.37 Å). Se7 has 1 Ge at 2.37 Å, 1 Zn at 2.53 Å (Ge–Se–Zn 105°) and 1 Cs at 4.11 Å. Se8 has 2 Ge at 2.45 Å (83° apart) and 3 Cs (1 at 3.93, 1 at 3.98 and 1 at 4.58 Å). The shortest Ge–Ge distance is 3.24 Å and Zn–Ge 3.71 Å.", "DFT ends in this structure from a learned potential's guess, which lay near the starting structure.", "Formation energy: −0.650 eV per atom, from bcc Cs (space group Im-3m), hcp Zn (space group P6_3/mmc), Ge (space group Fd-3m) and trigonal Se (space group P3_121).", "Magnetism: no moments survive from a start with parallel spins.", "Band gap (RPBE): 1.51 eV, direct, at Γ."]}, "run_times": {"this_calculation": ["The learned potential PET-MAD, first guess at the structure, which DFT may not use (56 atoms): 11 s on 4 vCPUs (Intel Xeon).", "RPBE single point (56 atoms, 6 k-points, spin-polarised): 52 s on 16 vCPUs (AMD EPYC).", "RPBE relaxation, 3 runs (56 atoms): from 74 s (6 k-points, 6 steps) to 90 s (6 k-points, 10 steps) on 16 vCPUs (AMD EPYC), summing to 4.1 min.", "RPBE single point with band energies, 2 runs (56 atoms, 6 k-points): 37 s (bands at 5 k-points) and 93 s (bands at 30 k-points) on 16 vCPUs (AMD EPYC).", "Together these used 1.9 vCPU-hours."]}}